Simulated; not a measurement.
{"formula": "Cs2Te3", "space_group": "Cmc2_1", "property": "self-trapping of a carrier as a small polaron", "of": {"carrier": "hole"}, "method": {"name": "r²SCAN+rVV10 supercell at one k-point, searched from several distortions in PBEsol, with the carrier's self-interaction avoided by taking its energy from an orbital of the distorted, neutral cell and its forces from a run with a twentieth of it, and corrected for the cell's size", "program": "VASP 6.6.1, with our DFT code for the permittivities, and pydefect 0.10.1 for the correction", "known_error": "In 34 cases in oxides and halides, of which only three were free holes, it agreed with measurement on whether a carrier traps itself."}, "notes": ["Spin–orbit coupling is left out, which on Te could change the trapping energy by a tenth of an eV or more.", "The remaining notes are on the crystal's structure and ground state.", "Without spin–orbit coupling, a narrow gap in r²SCAN+rVV10 of a compound of Sb, Te, Hg or Tl can be too wide as well as too narrow."], "caution": "Some of these results are doubtful; see the notes after them.", "values": {"trapping_energy_eV": null}, "structure": {"cell": {"a": 8.581, "b": 12.132, "c": 8.567}, "sites": [["Cs", "4a", 0, 0.0802, 0], ["Cs", "4a", 0, 0.4095, 0.2168], ["Te", "4a", 0, 0.2808, 0.6539], ["Te", "8b", 0.2495, 0.3326, 0.8516]], "relaxed_in": "r²SCAN+rVV10", "starting_structure": "a calculated one from the Materials Project"}, "ground_state": {"method": "r²SCAN+rVV10", "program": "our DFT code", "energy_above_hull_meV_per_atom": 0, "magnetic_order": "none"}, "notes_on_the_results": {"notes": ["The supercell has 50 atoms, and its images lie 12.1 Å apart. In that cell, at one mean-value k-point, away from Γ, VASP relaxed five starting distortions with PBEsol, and then with r²SCAN+rVV10 the lowest that stayed localised and the likeliest that didn't. In r²SCAN+rVV10, at that k-point, the undistorted cell's highest filled orbital is 98% on Te, counting only what lies within spheres about the atoms. The hole's level is the energy of the highest filled orbital of the distorted, neutral cell.", "The numbers below aren't settled, and the hole may not be trapped at all, since it is spread over many atoms, and bound only by the correction for the cell's size.", "A localised hole gains only 0.02 eV over a free one at the valence-band top, which is too little to tell whether it traps itself. Its level lies 0.20 eV above that edge, and the distortion costs 0.18 eV of that. In this small cell the hole is on the verge of spreading out, so these numbers are for the lowest-energy structure in which it stayed localised. The true polaron may be a little wider, with a slightly different energy, and its level's depth is less certain than usual.", "21% of its orbital is on one Te, with 52% in all on four more Te, up to 6.1 Å away. The first Te's 2 bonds to Te, of 2.81 Å, shorten by 0.05 Å, and its 5 bonds to Cs, of 3.80 to 4.76 Å, change by between −0.08 and +0.19 Å.", "These energies already include pydefect's correction for the cell's small size, mostly for the ions' polarisation beyond it. It lowers the hole's energy by 0.06 eV and deepens its level by 0.11 eV, but those parts depend on the supercell, and only the totals belong to the crystal. The correction uses a high-frequency permittivity of 4.0 to 10.4 by axis, and a static permittivity of 6.0 to 14.5 by axis.", "Hopping barrier: 0.00 eV, too small to resolve, since the hole's energy is about as low at a hop's midpoint as at its ends. The hop that was calculated, between equivalent sites, moves the hole 6.11 Å, counted between the atoms that hold most of it. Tunnelling is left out. Hops by way of the other kinds of Te site weren't calculated, and may be easier. In our tests on holes in halides this method's barriers were on average 0.1 eV below measured ones, and at worst 0.3 below, and their order was no guide to the measured order."]}, "run_times": {"this_property": ["Our DFT code, r²SCAN single point, 2 runs (10 atoms): 14 s (3×3×3 k-mesh) and 29 s (90 k-points) on 4 vCPUs (AMD EPYC).", "Our DFT code, r²SCAN single point with band energies (10 atoms, 60 k-points, bands at 78 k-points): 23 s on 16 vCPUs (AMD EPYC).", "Our DFT code, r²SCAN single point with band energies (10 atoms, 60 k-points, bands at 17 k-points): 37 s on 4 vCPUs (AMD EPYC).", "Our DFT code, r²SCAN DFPT Γ-point phonons, permittivity and Born charges with their ground state (10 atoms, 60 k-points, 240-point k-mesh for the density and further k-points of its own for the field's response): 5.3 min on 16 vCPUs (Intel Xeon).", "pydefect, finite-size charge corrections, 8 runs: 2 to 4 s each on 4 vCPUs (Intel Xeon), summing to 22 s."]}}